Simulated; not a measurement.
{"material": "amorphous Al₆₃Sr₂₁K₁₆ oxide", "nominal_atomic_percent": {"Al": 28.19, "K": 7.16, "O": 55.26, "Sr": 9.4}, "how_its_cells_were_made": "The learned potential PET-MAD-S 1.6 cooled 6 melts of about 101 atoms (starting temperature 3600 to 3900 K) at 79 to 87 K/ps, with its pressure corrected to DFT's, to 45% of their starting temperature, and then to 300 K in a few ps. VASP, in r²SCAN+rVV10 without spin, then relaxed each glass's atoms and volume at 0 K. Springs kept the hot anions from pairing. So fast a quench leaves more disorder than a real glass has, and the composition may really crystallise or unmix.", "cells": 6, "density": {"method": "The volume that VASP's r²SCAN+rVV10 gave after the learned potential's quench.", "known_error": "It was 4% from the measured density (root mean square) in 45 oxide glasses and dense films.", "g_per_cm3": 3.13}, "thermal_conductivity": {"method": "Calculated by the harmonic theory of Allen and Feldman, in r²SCAN+rVV10 without spin, by our plane-wave PAW DFT code. That relaxed each cell's atoms again at its volume, to 0.003 eV/Å, and found its force constants by perturbation theory, at 500 eV and Γ. They were interpolated to 4×4×4 wavevectors, with the long-ranged forces of the Born charges. A mode's diffusivity sums its couplings to the others by the heat flux, and we gave that sum's delta function a Gaussian's standard deviation of 1.1 to 1.2 meV, which is four spacings of the lower half of the modes. The modes have Bose–Einstein statistics, and the structure is frozen at every temperature. Anharmonicity, the long free paths of sound waves, any electrons' heat and a film's interfaces are left out.", "known_error": "It usually reads low, and it failed its check on films. For about 55 bulk oxide glasses at room temperature, it gave a median 0.8 of the measured value, and 0.65 to 1.1 for eight in ten. About a quarter of those were measured as diffusivities, which we multiplied by our own heat capacities. For 19 oxide and nitride films the median was 0.8 too, but that range was 0.5 to 1.6, and it predicted the changes between one laboratory's films no better than assuming none. In–Zn and In–Ga–Zn oxides read 0.45 to 0.75, and no oxide of Hf or Zr could be checked. Other temperatures are nearly unchecked, and the cold values can be much lower still, as Si₃N₄'s was at 100 K.", "numerical_tests": "In tests on three to fourteen oxide cells each, other k-points, a higher cutoff or HSE06 moved the value at 300 K by under 2%. Twice the atoms moved Al₂O₃'s by 2%, and SiO₂'s by −1 ± 8%. VASP's force constants, with our own sum, agreed within 3% in two cells.", "at_300_k_w_per_m_k": 0.798, "its_standard_error_over_the_cells": 0.02, "by_cell_at_300_k_w_per_m_k": {"1": 0.82, "2": 0.83, "3": 0.851, "4": 0.758, "5": 0.765, "6": 0.764}, "thermal_diffusivity_at_300_k_mm2_per_s": 0.396, "by_temperature_w_per_m_k": {"100 K": 0.41, "150 K": 0.564, "200 K": 0.669, "250 K": 0.744, "300 K": 0.798, "400 K": 0.867, "500 K": 0.907, "600 K": 0.932}}, "minimum_thermal_conductivity": {"method": "Cahill and Pohl's formula, for comparison, with the speeds of sound from Voigt's averages of VASP's r²SCAN+rVV10 elastic constants. For those a learned potential proposed how the ions follow a strain.", "known_error": "For about 75 oxides and nitrides, the value at 300 K was a median 1.0 times the measured one, and 0.7 to 1.6 for eight in ten. Such cells' Young's moduli average about a fifth under the measured ones, so the speeds are probably a tenth low.", "longitudinal_and_transverse_speeds_km_per_s": [5.72, 3.13], "at_300_k_w_per_m_k": 0.98, "at_high_temperature_w_per_m_k": 1.1}, "thermodynamics": {"method": "Our harmonic sums over the same r²SCAN+rVV10 modes of our DFT code, at constant volume.", "known_error": "They weren't checked against measurements. They leave out anharmonicity, expansion, the glass transition and the configurational entropy.", "heat_capacity_j_per_g_k": {"100 K": 0.272, "150 K": 0.399, "200 K": 0.501, "250 K": 0.581, "300 K": 0.645, "400 K": 0.731, "500 K": 0.784, "600 K": 0.817}, "vibrational_entropy_at_300_k_j_per_k_and_mole_of_atoms": 18.9, "zero_point_energy_mev_per_atom": 77.0}, "vibrations": {"method": "Our sums over the same harmonic r²SCAN+rVV10 modes and Allen–Feldman diffusivities of our DFT code, with the cells pooled. A participation ratio is 1 where all atoms share a mode's energy equally.", "known_error": "They weren't checked against measurements. In four cells of various glasses, VASP's wavenumbers agreed within about 5 cm⁻¹ (root mean square). So small a cell describes the lowest band poorly, and overstates a localised mode's participation ratio.", "columns": ["per cent of the modes", "their mean diffusivity in mm²/s", "per cent of the conductivity at 300 K", "their mean participation ratio at Γ", "per cent of the infrared intensity at Γ, by the Born charges of every cell"], "by_wavenumber_per_cm": {"0 to 100": [9.7, 0.575, 19.6, 0.18, 1.5], "100 to 200": [17.7, 0.46, 27.8, 0.33, 4.9], "200 to 300": [14.7, 0.435, 20.2, 0.46, 5.0], "300 to 400": [13.4, 0.405, 15.4, 0.44, 8.5], "400 to 500": [9.3, 0.306, 7.1, 0.37, 8.3], "500 to 600": [7.3, 0.215, 3.2, 0.29, 7.2], "600 to 700": [8.4, 0.199, 2.8, 0.26, 16.8], "700 to 800": [8.0, 0.17, 1.8, 0.18, 22.5], "800 to 900": [7.9, 0.195, 1.6, 0.17, 18.9], "900 to 1000": [3.5, 0.167, 0.5, 0.09, 6.2], "1000 to 1100": [0.2, 0.047, 0.0, 0.03, 0.2]}}, "dielectric_response": {"method": "Perturbation theory in r²SCAN+rVV10 by our DFT code, on a shifted 2×2×2 mesh, with the ions' part from the harmonic modes at Γ. One soft mode can dominate that part in a cell, so these are medians over every cell.", "known_error": "These weren't themselves checked against measurements. In 356 oxide cells both constants were a median 2% above those of a method in VASP, whose static constant erred by about 25% against measured oxides. That one was 1.6 to 1.8 times too high for five of nine films with much La or Zr, and only 0.4 to 0.6 of the four highest measured constants, those of Nb₂O₅, SrTa₂O₆, LaLuO₃ and a bismuth borate.", "electronic_dielectric_constant": 2.66, "static_dielectric_constant": 8.9, "mean_born_charges_e": {"Al": 2.47, "K": 1.18, "O": -1.82, "Sr": 2.37}}, "run_times": ["r²SCAN+rVV10 relaxation, perturbation theory with a field and Allen–Feldman sums in our DFT code, 6 runs (96 to 103 atoms): 404 to 702 s each on 16 vCPUs (AMD EPYC, Intel Xeon)."]}